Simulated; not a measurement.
{"material": "amorphous Zr₀.₈Ta₀.₂O₂.₁ on monolayer WSe₂", "family": "amorphous insulators on monolayer channels", "design": {"channel": "WSe2", "host": "Zr", "guest": "Ta", "share": 0.2, "nitrogen": 0}, "what": "one periodic stack of amorphous Zr₀.₈Ta₀.₂O₂.₁ and monolayer WSe₂, with two interfaces", "formula": "Ta8W12Zr32H8O88Se24", "method": "A stack is periodic, with one perfect trigonal prismatic sheet of 12 formula units between the two faces of a film of the insulator. The film was melted and quenched alone by the learned potential PET-MAD, with every mass set to 25 u, and four hydrogens on each face, which extra anions balance (two H₂O in an oxide). Restraints kept it within 21 Å, the anions apart, and each hydrogen on an anion near its face. That potential, with D3's dispersion, laid the sheet on the film and set the stack's height. Then r²SCAN+rVV10 relaxed its atoms for up to about eight steps at Γ, and r²SCAN at one other k-point lined up the sheet and the film's middle by the potentials at their atoms. The insulator's edges are medians over 6 cells of the glass alone, which PET-MAD quenched and r²SCAN relaxed. They are from PBE0 with 1/ε∞ of exact exchange, in one snapshot of PET-MAD's zero-point and 300 K vibrations. The sheet is cut from the 2H crystal, as r²SCAN+rVV10 relaxes that. Its edges are the free sheet's in HSE06, each moved as spin–orbit coupling moves r²SCAN's. The code is our DFT code, but for the crystal, the spin–orbit shifts and the glass's ε∞, which are VASP's.", "check_against_measurements": {"summary": "This method failed its check, against 20 barriers for holes by photoemission on MoS₂ and WS₂ of one or more layers. A change of insulator was 1.31 eV off (root mean square), where 0.5 was allowed and predicting no change gives 1.28. The values were 1.0 eV off, and the worst, one each of TiO₂ and ZnO, 2.5 eV. Three changes of channel on silica were 0.95 eV off, against 0.57. Six conduction edges by internal photoemission were from 0.4 eV too low to 1.4 eV too high. These figures are from before hydrogen was tethered to the anions in the melt. The channel's gap, which the barrier for electrons subtracts, is unchecked, as are the density, the permittivity and the bonds.", "properties": {}}, "caveats": ["The barriers rest on the dipoles of the film's faces, which the potential and the assumed amount of hydrogen set, and the standard errors leave that out. The potential feels no long-range field, and nothing keeps a film unpolarised. So a stack's barriers are for the film's middle, between faces whose own can differ by 2 eV. An insulator that is grown on a sheet may meet it quite differently, and its screening of the sheet's gap isn't included.", "A stack has a gap if r²SCAN gives it over 0.3 eV at its one k-point. The others are averaged in, and the mean is unsound if they are the majority.", "By our own rule, a cell is partly crystallised if its cations' strongest Bragg peak is over half a perfect crystal's. Glassy ones have 0.15 to 0.4 of it, and some lie between.", "The hybrid's gaps of these glasses can miss those of real films by about 2 eV either way. Silica's is 9.9 eV against a measured 8.9 (Afanas'ev and Stesmans, 2000).", "The quick quench leaves defects in some films, such as molecules of water, or silicon with under four anions."], "this_stack": {"electron_barrier_ev": 0.375, "hole_barrier_ev": 3.411, "r2scan_gap_at_one_k_point_ev": 2.044}, "mean_of_all_stacks": {"electron_barrier_ev": 0.844, "hole_barrier_ev": 2.943, "percent_with_a_gap": 100.0}, "partly_crystallised": false, "strongest_bragg_peak_of_the_cations": 0.312, "closest_pair_across_without_hydrogen": {"atoms": "Se–O", "angstrom": 3.01}, "hydrogens_on_no_anion": 0, "oxygens_with_two_or_more_hydrogens": 2, "quench_ps": 14.1, "structure_from_learned_potential": {"lattice_angstrom": [[11.424, 0.0, 0.0], [-5.712, 9.894, 0.0], [0.0, 0.0, 24.58]], "sites_fractional": [["W", 0.1897, 0.676, 0.0663], ["Se", 0.856, 0.3445, 0.997], ["Se", 0.8534, 0.3416, 0.1328], ["W", 0.3551, 0.0099, 0.0654], ["Se", 0.0229, 0.6778, 0.0002], ["Se", 0.0205, 0.6751, 0.1328], ["W", 0.1868, 0.1758, 0.0656], ["Se", 0.8543, 0.8414, 0.9977], ["Se", 0.8533, 0.8437, 0.1336], ["W", 0.3544, 0.5087, 0.0665], ["Se", 0.0211, 0.1761, 0.9973], ["Se", 0.0197, 0.1751, 0.1328], ["W", 0.5215, 0.8433, 0.0652], ["Se", 0.1892, 0.5093, 0.9988], ["Se", 0.187, 0.5082, 0.1338], ["W", 0.5204, 0.3416, 0.0659], ["Se", 0.1868, 0.0088, 0.998], ["Se", 0.1885, 0.0104, 0.1331], ["W", 0.6874, 0.6763, 0.066], ["Se", 0.3539, 0.3419, 0.9985], ["Se", 0.3538, 0.3414, 0.1338], ["W", 0.8539, 0.0092, 0.0649], ["Se", 0.5208, 0.6755, 0.9986], ["Se", 0.521, 0.6773, 0.1335], ["W", 0.6877, 0.1762, 0.0644], ["Se", 0.3536, 0.8418, 0.9977], ["Se", 0.3561, 0.8438, 0.1329], ["W", 0.8529, 0.5082, 0.0656], ["Se", 0.5206, 0.1762, 0.9971], ["Se", 0.522, 0.1756, 0.1328], ["W", 0.0204, 0.8442, 0.0664], ["Se", 0.6862, 0.5087, 0.9985], ["Se", 0.6872, 0.509, 0.1334], ["W", 0.0209, 0.3421, 0.0654], ["Se", 0.6876, 0.009, 0.9968], ["Se", 0.6879, 0.0103, 0.1325], ["O", 0.6773, 0.5163, 0.7084], ["O", 0.1083, 0.5957, 0.8944], ["Zr", 0.2025, 0.0774, 0.5282], ["O", 0.4706, 0.4727, 0.5159], ["O", 0.2755, 0.745, 0.583], ["O", 0.0354, 0.9515, 0.4708], ["O", 0.2078, 0.3182, 0.7771], ["Zr", 0.6567, 0.3591, 0.6631], ["O", 0.5002, 0.6272, 0.2771], ["O", 0.7228, 0.5674, 0.5294], ["Zr", 0.3294, 0.2483, 0.7463], ["O", 0.5507, 0.5217, 0.3949], ["O", 0.0141, 0.4448, 0.5157], ["O", 0.1773, 0.4572, 0.6903], ["O", 0.3616, 0.0023, 0.3781], ["O", 0.4699, 0.7398, 0.4012], ["O", 0.4552, 0.5899, 0.6047], ["Zr", 0.9259, 0.7307, 0.4952], ["O", 0.5595, 0.2435, 0.3676], ["O", 0.9425, 0.0657, 0.6762], ["O", 0.1159, 0.7773, 0.4586], ["O", 0.1891, 0.8411, 0.2323], ["O", 0.389, 0.2186, 0.5641], ["O", 0.3398, 0.5067, 0.3589], ["O", 0.7149, 0.0112, 0.5171], ["Ta", 0.8701, 0.931, 0.6182], ["Zr", 0.0054, 0.2315, 0.8022], ["O", 0.9676, 0.8242, 0.7927], ["Ta", 0.4956, 0.1339, 0.4346], ["O", 0.8103, 0.8192, 0.5336], ["Zr", 0.7594, 0.0944, 0.7039], ["Zr", 0.2928, 0.5363, 0.7629], ["O", 0.5733, 0.1592, 0.5096], ["O", 0.1695, 0.9086, 0.5603], ["O", 0.1828, 0.0655, 0.7499], ["Zr", 0.0643, 0.269, 0.6542], ["O", 0.1966, 0.4357, 0.5873], ["O", 0.4128, 0.096, 0.2619], ["Zr", 0.7022, 0.4598, 0.3899], ["O", 0.2209, 0.665, 0.3125], ["O", 0.8567, 0.4476, 0.6696], ["Zr", 0.5948, 0.9051, 0.4489], ["Zr", 0.5806, 0.6276, 0.6894], ["O", 0.0292, 0.295, 0.3345], ["O", 0.5341, 0.027, 0.8436], ["Ta", 0.6232, 0.6506, 0.5524], ["Ta", 0.8977, 0.3442, 0.3161], ["O", 0.4259, 0.6946, 0.812], ["Zr", 0.0986, 0.7766, 0.6244], ["O", 0.2395, 0.3661, 0.4412], ["O", 0.4305, 0.6675, 0.6974], ["O", 0.5632, 0.4427, 0.6135], ["O", 0.508, 0.9021, 0.3007], ["Zr", 0.2923, 0.6201, 0.636], ["O", 0.9908, 0.2175, 0.4736], ["Zr", 0.534, 0.0822, 0.3164], ["Ta", 0.4539, 0.0338, 0.6807], ["O", 0.3409, 0.3149, 0.3056], ["O", 0.3785, 0.0049, 0.7557], ["O", 0.8155, 0.0517, 0.776], ["O", 0.3156, 0.0945, 0.4629], ["O", 0.266, 0.5776, 0.4845], ["O", 0.6871, 0.222, 0.7552], ["O", 0.7122, 0.5749, 0.824], ["Zr", 0.1671, 0.947, 0.4003], ["Zr", 0.9446, 0.4544, 0.8564], ["O", 0.4449, 0.5044, 0.8853], ["Zr", 0.1637, 0.882, 0.7559], ["Zr", 0.6558, 0.101, 0.5761], ["O", 0.7201, 0.3366, 0.5802], ["O", 0.5828, 0.3399, 0.4529], ["O", 0.2573, 0.9123, 0.6707], ["O", 0.7259, 0.3287, 0.8643], ["O", 0.093, 0.4614, 0.7947], ["Zr", 0.5776, 0.3486, 0.533], ["O", 0.4582, 0.4994, 0.7563], ["O", 0.7734, 0.9312, 0.4245], ["Ta", 0.1332, 0.3761, 0.5049], ["O", 0.9771, 0.6468, 0.5588], ["O", 0.6581, 0.1718, 0.6574], ["O", 0.416, 0.8974, 0.4784], ["Zr", 0.4063, 0.7123, 0.322], ["Zr", 0.0323, 0.5234, 0.7221], ["O", 0.0879, 0.5833, 0.6378], ["Zr", 0.9312, 0.4489, 0.5876], ["O", 0.0696, 0.808, 0.3448], ["O", 0.7267, 0.9913, 0.6275], ["Ta", 0.5956, 0.2071, 0.8185], ["O", 0.0193, 0.7089, 0.7105], ["O", 0.4728, 0.9902, 0.6058], ["O", 0.2301, 0.8208, 0.8208], ["O", 0.8724, 0.6691, 0.2558], ["O", 0.9675, 0.8478, 0.639], ["Zr", 0.3533, 0.3736, 0.5923], ["O", 0.7031, 0.8069, 0.8605], ["O", 0.2335, 0.6805, 0.7322], ["Zr", 0.0798, 0.7026, 0.285], ["Zr", 0.5696, 0.6259, 0.8297], ["O", 0.6573, 0.4896, 0.3101], ["O", 0.869, 0.5848, 0.8948], ["O", 0.1984, 0.2584, 0.5377], ["Ta", 0.4888, 0.4865, 0.3188], ["O", 0.8327, 0.6246, 0.4312], ["O", 0.9221, 0.2684, 0.6049], ["O", 0.5582, 0.7209, 0.4968], ["O", 0.5473, 0.9523, 0.7191], ["O", 0.9935, 0.0508, 0.5673], ["O", 0.145, 0.103, 0.3749], ["O", 0.7029, 0.7415, 0.624], ["O", 0.0065, 0.0781, 0.8409], ["O", 0.6063, 0.0627, 0.4054], ["O", 0.7338, 0.203, 0.2916], ["O", 0.9671, 0.4869, 0.2686], ["O", 0.7146, 0.7507, 0.7464], ["Zr", 0.1901, 0.2883, 0.3623], ["O", 0.9412, 0.2815, 0.8663], ["Zr", 0.8914, 0.0169, 0.4859], ["O", 0.9034, 0.5164, 0.7836], ["Zr", 0.4144, 0.8677, 0.7969], ["O", 0.2598, 0.2827, 0.6623], ["Zr", 0.8331, 0.64, 0.7587], ["Zr", 0.4196, 0.5584, 0.4425], ["O", 0.8527, 0.4139, 0.3745], ["O", 0.4638, 0.257, 0.8029], ["O", 0.461, 0.2095, 0.6869], ["O", 0.9469, 0.2762, 0.7186], ["Zr", 0.248, 0.7488, 0.5033], ["Zr", 0.8547, 0.9147, 0.8119], ["H", 0.7912, 0.6054, 0.2774], ["H", 0.2656, 0.9313, 0.2395], ["H", 0.3801, 0.1583, 0.2682], ["H", 0.847, 0.6375, 0.2188], ["H", 0.1613, 0.6807, 0.8749], ["H", 0.3711, 0.5036, 0.9041], ["H", 0.7939, 0.5779, 0.8699], ["H", 0.9398, 0.678, 0.8961]]}, "structure_after_r2scan": {"lattice_angstrom": [[11.424, 0.0, 0.0], [-5.712, 9.894, 0.0], [0.0, 0.0, 24.58]], "sites_fractional": [["W", 0.2148, 0.6941, 0.0661], ["Se", 0.8813, 0.3622, 0.9966], ["Se", 0.8791, 0.3599, 0.1327], ["W", 0.38, 0.0269, 0.0658], ["Se", 0.0485, 0.6966, 0.9992], ["Se", 0.0449, 0.6913, 0.1331], ["W", 0.2128, 0.1937, 0.0664], ["Se", 0.8805, 0.8603, 0.9978], ["Se", 0.8795, 0.8617, 0.134], ["W", 0.3807, 0.5269, 0.0668], ["Se", 0.0474, 0.1942, 0.9975], ["Se", 0.0454, 0.1942, 0.1337], ["W", 0.5473, 0.8615, 0.0651], ["Se", 0.216, 0.5278, 0.9984], ["Se", 0.2131, 0.5268, 0.1343], ["W", 0.5455, 0.3593, 0.0663], ["Se", 0.2127, 0.0273, 0.9982], ["Se", 0.2142, 0.0279, 0.1343], ["W", 0.7133, 0.6943, 0.066], ["Se", 0.3792, 0.3593, 0.9988], ["Se", 0.3798, 0.3598, 0.1349], ["W", 0.8797, 0.0276, 0.0653], ["Se", 0.5465, 0.6934, 0.998], ["Se", 0.5475, 0.6958, 0.1339], ["W", 0.7136, 0.1941, 0.0644], ["Se", 0.3796, 0.8604, 0.9973], ["Se", 0.3818, 0.8611, 0.1337], ["W", 0.8788, 0.5266, 0.065], ["Se", 0.5453, 0.1938, 0.9973], ["Se", 0.5482, 0.1931, 0.1334], ["W", 0.0468, 0.8617, 0.0667], ["Se", 0.7099, 0.5258, 0.9983], ["Se", 0.7131, 0.5269, 0.1336], ["W", 0.0471, 0.3611, 0.0654], ["Se", 0.7138, 0.0271, 0.9965], ["Se", 0.7133, 0.0284, 0.133], ["O", 0.6686, 0.5142, 0.7073], ["O", 0.1064, 0.5844, 0.8948], ["Zr", 0.1937, 0.0715, 0.5275], ["O", 0.4645, 0.4622, 0.5149], ["O", 0.2626, 0.7357, 0.5817], ["O", 0.0262, 0.9478, 0.4704], ["O", 0.1985, 0.3142, 0.7745], ["Zr", 0.6482, 0.3542, 0.6636], ["O", 0.4954, 0.6176, 0.2764], ["O", 0.7178, 0.5615, 0.5292], ["Zr", 0.3185, 0.2424, 0.7461], ["O", 0.5426, 0.5036, 0.394], ["O", 0.0282, 0.4633, 0.5174], ["O", 0.1725, 0.4567, 0.6907], ["O", 0.3561, 0.0001, 0.377], ["O", 0.4685, 0.7274, 0.3996], ["O", 0.4499, 0.5829, 0.6044], ["Zr", 0.9176, 0.7274, 0.4954], ["O", 0.553, 0.24, 0.366], ["O", 0.9349, 0.0645, 0.6761], ["O", 0.1064, 0.7729, 0.4602], ["O", 0.1971, 0.8366, 0.2339], ["O", 0.3806, 0.2116, 0.5634], ["O", 0.3366, 0.4957, 0.3577], ["O", 0.7023, 0.0021, 0.5172], ["Ta", 0.8621, 0.9274, 0.6186], ["Zr", 0.9963, 0.2266, 0.8018], ["O", 0.9584, 0.8179, 0.7932], ["Ta", 0.4894, 0.1324, 0.4328], ["O", 0.8015, 0.8136, 0.5338], ["Zr", 0.7516, 0.0928, 0.7039], ["Zr", 0.2841, 0.5354, 0.7642], ["O", 0.5564, 0.1458, 0.5094], ["O", 0.1564, 0.9089, 0.5641], ["O", 0.1739, 0.0588, 0.7496], ["Zr", 0.0602, 0.2673, 0.655], ["O", 0.1956, 0.4312, 0.5875], ["O", 0.4101, 0.0921, 0.2607], ["Zr", 0.704, 0.4569, 0.3885], ["O", 0.2136, 0.6523, 0.3153], ["O", 0.8477, 0.4433, 0.6686], ["Zr", 0.5798, 0.8917, 0.4495], ["Zr", 0.5733, 0.629, 0.6915], ["O", 0.0252, 0.2881, 0.3314], ["O", 0.5306, 0.0307, 0.8434], ["Ta", 0.617, 0.6431, 0.5526], ["Ta", 0.8936, 0.3384, 0.3149], ["O", 0.4234, 0.6974, 0.8104], ["Zr", 0.0891, 0.7724, 0.6261], ["O", 0.2285, 0.3543, 0.4396], ["O", 0.4206, 0.6664, 0.6965], ["O", 0.5576, 0.4349, 0.6112], ["O", 0.4991, 0.8939, 0.3029], ["Zr", 0.2854, 0.6135, 0.6342], ["O", 0.9767, 0.216, 0.4756], ["Zr", 0.5283, 0.0761, 0.3154], ["Ta", 0.4448, 0.0287, 0.6819], ["O", 0.3368, 0.3047, 0.3039], ["O", 0.3699, 0.0007, 0.7563], ["O", 0.8078, 0.048, 0.775], ["O", 0.3094, 0.0888, 0.4623], ["O", 0.2654, 0.565, 0.4829], ["O", 0.6779, 0.2242, 0.7533], ["O", 0.7019, 0.5704, 0.8242], ["Zr", 0.1612, 0.9405, 0.4003], ["Zr", 0.9391, 0.4508, 0.8573], ["O", 0.4153, 0.4958, 0.8801], ["Zr", 0.1538, 0.8744, 0.7577], ["Zr", 0.6385, 0.0888, 0.5757], ["O", 0.7126, 0.3275, 0.579], ["O", 0.5923, 0.3372, 0.4529], ["O", 0.2482, 0.9041, 0.6723], ["O", 0.7184, 0.33, 0.8635], ["O", 0.0836, 0.4544, 0.7948], ["Zr", 0.5697, 0.3408, 0.5326], ["O", 0.4517, 0.5007, 0.7565], ["O", 0.7629, 0.9242, 0.4253], ["Ta", 0.1271, 0.3692, 0.5045], ["O", 0.9699, 0.6449, 0.5597], ["O", 0.6464, 0.1654, 0.6562], ["O", 0.397, 0.8652, 0.4791], ["Zr", 0.4008, 0.7018, 0.3209], ["Zr", 0.0234, 0.5182, 0.7227], ["O", 0.0803, 0.5782, 0.6386], ["Zr", 0.9234, 0.4469, 0.5875], ["O", 0.0683, 0.7994, 0.3455], ["O", 0.7188, 0.9896, 0.6279], ["Ta", 0.5889, 0.2089, 0.8179], ["O", 0.0087, 0.7026, 0.7108], ["O", 0.4599, 0.9773, 0.6073], ["O", 0.2243, 0.823, 0.8238], ["O", 0.8774, 0.6785, 0.2566], ["O", 0.958, 0.845, 0.6409], ["Zr", 0.3475, 0.3673, 0.5921], ["O", 0.6953, 0.8015, 0.8606], ["O", 0.2217, 0.6771, 0.7367], ["Zr", 0.0794, 0.6973, 0.2842], ["Zr", 0.5585, 0.6209, 0.8314], ["O", 0.6582, 0.4873, 0.3094], ["O", 0.8727, 0.5892, 0.8937], ["O", 0.1904, 0.2525, 0.5376], ["Ta", 0.4855, 0.476, 0.317], ["O", 0.8273, 0.6231, 0.4304], ["O", 0.9271, 0.2734, 0.603], ["O", 0.5524, 0.7099, 0.496], ["O", 0.5414, 0.9518, 0.7203], ["O", 0.9837, 0.0447, 0.5668], ["O", 0.1377, 0.0953, 0.3747], ["O", 0.6937, 0.7389, 0.6238], ["O", 0.9993, 0.0746, 0.8397], ["O", 0.5939, 0.0536, 0.4072], ["O", 0.7284, 0.1967, 0.292], ["O", 0.96, 0.4828, 0.2686], ["O", 0.709, 0.7512, 0.7466], ["Zr", 0.1848, 0.2801, 0.3596], ["O", 0.926, 0.2731, 0.8646], ["Zr", 0.8801, 0.012, 0.4857], ["O", 0.895, 0.5113, 0.784], ["Zr", 0.4081, 0.868, 0.7995], ["O", 0.2534, 0.2784, 0.6622], ["Zr", 0.8232, 0.6334, 0.7598], ["Zr", 0.416, 0.5459, 0.4412], ["O", 0.8508, 0.4047, 0.3754], ["O", 0.4552, 0.2564, 0.8024], ["O", 0.4517, 0.2039, 0.6868], ["O", 0.9386, 0.2753, 0.7177], ["Zr", 0.2249, 0.7198, 0.5028], ["Zr", 0.8464, 0.9101, 0.8119], ["H", 0.7928, 0.6074, 0.2735], ["H", 0.2709, 0.9293, 0.24], ["H", 0.3751, 0.1532, 0.2655], ["H", 0.8585, 0.6733, 0.218], ["H", 0.1563, 0.6764, 0.881], ["H", 0.3557, 0.5015, 0.9063], ["H", 0.7944, 0.5827, 0.8723], ["H", 0.9402, 0.6827, 0.8988]]}, "definitions": "The barrier for holes is the channel's valence edge less the insulator's, and that for electrons is the insulator's conduction edge less the channel's. By our own rule, the glass's valence edge passes over one filled level for every 20 anions, which in oxides usually puts it 0.2 to 0.7 eV under the highest, and with nitrogen can put it further. Its conduction edge passes over up to as many empty levels that are spread over fewer than ten atoms.", "run_times": ["r²SCAN and HSE06 on the channel in our DFT code, 2 runs (3 to 12 atoms): 24 to 45 s each on 16 vCPUs (AMD EPYC, Intel Xeon).", "melt, quench and vibrations of the glass with PET-MAD, 6 runs (93 atoms): 1,764 to 1,951 s each on 4 vCPUs (AMD EPYC).", "r²SCAN relaxation of the glass in our DFT code, 6 runs (93 atoms): 109 to 373 s each on 16 vCPUs (AMD EPYC, Intel Xeon).", "levels of the glass in our DFT code, once with HSE06 and twice with dielectric-dependent PBE0, 6 runs (93 atoms): 173 to 375 s each on 16 vCPUs (AMD EPYC).", "melt and quench of the film with PET-MAD, 16 runs (136 atoms): 1,748 to 2,314 s each on 4 vCPUs (AMD EPYC).", "relaxation of the sheet on the film with PET-MAD and D3, 16 runs (172 atoms): 433 to 1,012 s each on 4 vCPUs (AMD EPYC).", "r²SCAN+rVV10 relaxation of the stack in our DFT code, 16 runs (172 atoms): 80 to 228 s each on 16 vCPUs (AMD EPYC, Intel Xeon)."]}